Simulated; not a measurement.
{"formula": "CsLiSrBr4", "space_group": "P2_1/m", "property": "orbital make-up of the electronic states", "method": {"name": "r²SCAN+rVV10, with Löwdin's projections of the states", "program": "our DFT code", "known_error": "In our tests on 61 crystals, our DFT code and VASP agreed within 0.05 eV on a centre and 1 point on a share nine times in ten, but another choice of orbitals often changes a share by 10 to 60% of itself, and typically moves a centre by 0.1 eV, or by 0.3 for an early metal's d and 0.7 for a metal's p."}, "notes": ["Our DFT code projects the states on free atoms' orbitals, made orthogonal by Löwdin's method, and our own script averages over energy, so counts and shares are approximate.", "A shell's centre is the mean energy of the middle 80% of its filled states, over all its element's atoms, and its marks are the means around their 10% and 90% points. Its count includes its share of the bonds, so a formally empty shell has one too.", "Energies are from the valence-band top, and states are counted down to −17 eV. A shell may have gaps between its marks, so its centre is a mean and needn't be a level. Weight in a distant band can pull a mark far out, and the centre too.", "The shares of the highest filled and the lowest empty state are means over any states that are degenerate with them. Those within 0.3 eV can differ, since a flatter band nearby can outweigh that state.", "The empty d shell of Sr is projected on for the shares, and not for the counts.", "The empty d shell of Cs isn't projected on, so the other atoms' shares take in part of that weight.", "The d shell of Sr is wide enough to take in part of the neighbours' states, so its weight in the filled states can be too high.", "These states are calculated without spin–orbit coupling, which would split Br 4p and Cs 5p.", "The remaining notes are on the crystal's structure and ground state.", "The gap of a halide in r²SCAN+rVV10 is typically 25 to 35% too narrow, by our tests."], "caution": "Some of these results are doubtful; see the notes after them.", "values": {"filled_shells": {"Cs 5p": {"electrons_per_atom": 6.0, "centre_eV": -6.66, "lower_mark_eV": -6.7, "upper_mark_eV": -6.6}, "Br 4p": {"electrons_per_atom": 5.8, "centre_eV": -1.17, "lower_mark_eV": -2.1, "upper_mark_eV": -0.5}}, "shares_within_0.3_eV_of_the_valence_band_top_percent": {"Br 4p": 98, "Sr 4d": 1, "the rest": 1}, "shares_within_0.3_eV_of_the_conduction_band_bottom_percent": {"Sr 4d": 10, "Br 4p": 3, "the rest": 87}, "shares_of_the_highest_filled_state_percent": {"Br 4p": 98, "Sr 4d": 1, "the rest": 1}, "shares_of_the_lowest_empty_state_percent": {"Sr 4d": 7, "Br 4p": 1, "the rest": 92}}, "structure": {"cell": {"a": 6.969, "b": 7.304, "c": 9.746, "beta": 110.77}, "sites": [["Cs", "2e", 0.2485, 0.25, 0.4399], ["Li", "2e", 0.7124, 0.25, 0.816], ["Sr", "2e", 0.2728, 0.25, 0.948], ["Br", "2e", 0.9052, 0.25, 0.6503], ["Br", "2e", 0.9334, 0.25, 0.0738], ["Br", "4f", 0.4719, 0.5072, 0.785]], "relaxed_in": "r²SCAN+rVV10", "starting_structure": "a calculated one from the Alexandria database"}, "ground_state": {"method": "r²SCAN+rVV10", "program": "our DFT code", "energy_above_hull_meV_per_atom": 25, "magnetic_order": "none"}, "notes_on_the_results": {"notes": ["The highest energy at which Cs 5p holds most of the states is −6.59 eV, and the next band begins 3.90 eV above that.", "The rest of the states lies in shells that aren't named, such as most elements' outer s, or in no orbital, as between the atoms. At the conduction-band bottom it is so large that the named shells are a poor description. Most metals' empty p shells aren't projected on, so their neighbours' counts and shares take in part of that weight."]}, "run_times": {"this_property": ["Our DFT code, r²SCAN+rVV10 single point with density of states, 2 runs (14 atoms, 48 k-points, 432-point k-mesh for the density of states): 50 to 74 s each on 16 vCPUs (Intel Xeon).", "Of these, the runs added for the analysis of the shells (methods run: r²SCAN+rVV10) used 20 vCPU-minutes.", "Of these, the runs added for the analysis of the band edges (methods run: r²SCAN+rVV10) used 13 vCPU-minutes.", "A calculation may also rest on runs that weren't added for it."]}}